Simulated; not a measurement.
{"formula": "TiPd4Zn2Ga", "space_group": "P4/mmm", "property": "orbital make-up of the electronic states", "method": {"name": "r²SCAN, with Löwdin's projections of the states", "program": "our DFT code", "known_error": "In our tests on 61 crystals, our DFT code and VASP agreed within 0.05 eV on a centre and 1 point on a share nine times in ten, but another choice of orbitals often changes a share by 10 to 60% of itself, and typically moves a centre by 0.1 eV, or by 0.3 for an early metal's d and 0.7 for a metal's p."}, "notes": ["Our DFT code projects the states on free atoms' orbitals, made orthogonal by Löwdin's method, and our own script averages over energy, so counts and shares are approximate.", "A shell's centre is the mean energy of the middle 80% of its filled states, over all its element's atoms, and its marks are the means around their 10% and 90% points. Its count includes its share of the bonds, so a formally empty shell has one too.", "In our tests against measurement (in arXiv:1505.05245 and arXiv:2007.11150), r²SCAN put the d states of Zn and Cd 1.6 to 3.2 eV too high.", "Energies are from the Fermi level, and states are counted down to −12 eV, or −17 for Ti 3d, Zn 3d, Ga 4s and Ga 4p. A shell may have gaps between its marks, so its centre is a mean and needn't be a level. Weight in a distant band can pull a mark far out, and the centre too.", "Densities of states are of both spins, and are converged to about 5%, except beside narrow peaks and in dips. Those at the Fermi level are averaged over about 0.1 eV, so beside a steep edge they take in its tail.", "The rest of the states lies in shells that aren't named, such as most elements' outer s, or in no orbital, as between the atoms. Most metals' empty p shells aren't projected on, so their neighbours' counts and shares take in part of that weight."], "structure": {"cell": {"a": 4.463, "c": 5.803}, "sites": [["Ti", "1a", 0, 0, 0], ["Pd", "4i", 0, 0.5, 0.2553], ["Zn", "1b", 0, 0, 0.5], ["Zn", "1c", 0.5, 0.5, 0], ["Ga", "1d", 0.5, 0.5, 0.5]], "relaxed_in": "r²SCAN", "starting_structure": "a calculated one from the Open Quantum Materials Database"}, "values": {"filled_shells": {"Ti 3d": {"electrons_per_atom": 2.8, "centre_eV": -2.4, "lower_mark_eV": -5.3, "upper_mark_eV": -0.2}, "Pd 4d": {"electrons_per_atom": 9.4, "centre_eV": -3.75, "lower_mark_eV": -5.6, "upper_mark_eV": -2.3}, "Zn 3d": {"electrons_per_atom": 10.0, "centre_eV": -7.59, "lower_mark_eV": -7.8, "upper_mark_eV": -6.8}, "Ga 4s": {"electrons_per_atom": 1.2, "centre_eV": -7.49, "lower_mark_eV": -9.4, "upper_mark_eV": -2.4}, "Ga 4p": {"electrons_per_atom": 2.6, "centre_eV": -3.97, "lower_mark_eV": -7.2, "upper_mark_eV": -0.7}}, "states_at_the_fermi_level_per_eV_per_atom": 0.46, "mean_states_per_eV_per_atom_in_ranges_from_the_fermi_level": {"−1.5 to 0 eV": 0.38, "−0.3 to 0 eV": 0.5, "0 to 0.3 eV": 0.5, "0 to 1.5 eV": 0.68}, "shares_at_the_fermi_level_percent": {"Ti 3d": 38, "Pd 4d": 24, "Ga 4p": 10, "Ga 4s": 2, "the rest": 26}, "states_at_the_fermi_level_per_eV_per_atom_of_its_element": {"Ti 3d": 1.39, "Pd 4d": 0.22, "Zn 3d": 0.007, "Ga 4s": 0.071, "Ga 4p": 0.36}}, "ground_state": {"method": "r²SCAN", "program": "our DFT code", "energy_above_hull_meV_per_atom": 49, "magnetic_order": "none"}, "notes_on_the_results": {"notes": ["Within 1.5 eV of the Fermi level the density of states, per eV and atom and averaged over about 0.1 eV, is highest (1.03) at +1.40 eV. Within 1.5 eV of the Fermi level it is lowest (0.18) at −1.40 eV."]}, "run_times": {"this_property": ["Our DFT code, r²SCAN single point with density of states (8 atoms, 384 k-points, 2,700-point k-mesh for the density of states): 17 s on 16 vCPUs (AMD EPYC)."]}}